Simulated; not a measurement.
{"formula": "Sn3TeSe2", "space_group": "Immm", "property": "orbital make-up of the electronic states", "method": {"name": "r²SCAN+rVV10, with Löwdin's projections of the states", "program": "our DFT code", "known_error": "In our tests on 61 crystals, our DFT code and VASP agreed within 0.05 eV on a centre and 1 point on a share nine times in ten, but another choice of orbitals often changes a share by 10 to 60% of itself, and typically moves a centre by 0.1 eV, or by 0.3 for an early metal's d and 0.7 for a metal's p."}, "notes": ["Our DFT code projects the states on free atoms' orbitals, made orthogonal by Löwdin's method, and our own script averages over energy, so counts and shares are approximate.", "A shell's centre is the mean energy of the middle 80% of its filled states, over all its element's atoms, and its marks are the means around their 10% and 90% points. Its count includes its share of the bonds, so a formally empty shell has one too.", "Energies are from the Fermi level, and states are counted down to −17 eV. A shell may have gaps between its marks, so its centre is a mean and needn't be a level. Weight in a distant band can pull a mark far out, and the centre too.", "Densities of states are of both spins, and are converged to about 5%, except beside narrow peaks and in dips. Those at the Fermi level are averaged over about 0.1 eV, so beside a steep edge they take in its tail.", "The rest of the states lies in shells that aren't named, such as most elements' outer s, or in no orbital, as between the atoms.", "These states are calculated without spin–orbit coupling, which would split Se 4p, Sn 5p and Te 5p.", "The remaining notes are on the crystal's structure and ground state.", "The ground state's two gaps alone don't show whether spin–orbit coupling has inverted the bands."], "caution": "The crystal's structure or ground state is in some doubt; see the notes after the results.", "structure": {"cell": {"a": 4.314, "b": 6.13, "c": 12.916}, "sites": [["Sn", "2a", 0, 0, 0], ["Sn", "4i", 0, 0, 0.3234], ["Te", "2d", 0.5, 0, 0.5], ["Se", "4j", 0.5, 0, 0.1628]], "relaxed_in": "r²SCAN+rVV10", "starting_structure": "a calculated one from the Alexandria database"}, "values": {"filled_shells": {"Sn 5s": {"electrons_per_atom": 1.9, "centre_eV": -6.51, "lower_mark_eV": -9.3, "upper_mark_eV": -1.3}, "Sn 5p": {"electrons_per_atom": 1.8, "centre_eV": null, "lower_mark_eV": null, "upper_mark_eV": -1.6}, "Te 5s": {"electrons_per_atom": 1.8, "centre_eV": -11.87, "lower_mark_eV": -12.4, "upper_mark_eV": -7.5}, "Te 5p": {"electrons_per_atom": 4.3, "centre_eV": -3.41, "lower_mark_eV": -7.2, "upper_mark_eV": -1.2}, "Se 4p": {"electrons_per_atom": 4.5, "centre_eV": -3.58, "lower_mark_eV": -6.9, "upper_mark_eV": -1.5}}, "states_at_the_fermi_level_per_eV_per_atom": 0.02, "mean_states_per_eV_per_atom_in_ranges_from_the_fermi_level": {"−1.5 to 0 eV": 0.33, "−0.3 to 0 eV": 0.035, "0 to 0.3 eV": 0.053, "0 to 1.5 eV": 0.43}, "shares_at_the_fermi_level_percent": {"Sn 5p": 55, "Sn 5s": 11, "Se 4p": 10, "Te 5p": 9, "Te 5s": 3, "the rest": 13}, "states_at_the_fermi_level_per_eV_per_atom_of_its_element": {"Sn 5s": 0.004, "Sn 5p": 0.022, "Te 5s": 0.003, "Te 5p": 0.011, "Se 4p": 0.006}}, "ground_state": {"method": "r²SCAN+rVV10", "program": "our DFT code", "energy_above_hull_meV_per_atom": 46, "magnetic_order": "none"}, "notes_on_the_results": {"notes": ["Part of Sn 5p lies far down, among the s bands, which pull its lower mark down to −12.3 eV, and can pull its centre too, which comes out at −4.48 eV, so neither is given as a value.", "Within 1.5 eV of the Fermi level the density of states, per eV and atom and averaged over about 0.1 eV, is highest (0.73) at +1.20 eV. Within 1.5 eV of the Fermi level it is lowest (0.009) at −0.05 eV.", "The remaining notes are on the crystal's structure and ground state.", "Another structure of this formula, one from OQMD in space group P-3m1, lies 13 meV per atom below the crystal.", "The ground state's bands, in r²SCAN+rVV10, touch or overlap only slightly, and that functional can close a real gap."]}, "run_times": {"this_property": ["Our DFT code, r²SCAN+rVV10 single point with density of states (6 atoms, 7×7×7 k-mesh, 16×16×16 k-mesh for the density of states): 31 s on 16 vCPUs (AMD EPYC)."]}}